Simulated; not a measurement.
{"formula": "Sr2FeSbO6", "space_group": "I4/m", "property": "phonon spectrum", "method": {"name": "harmonic phonons by finite displacements in r²SCAN+U", "program": "Our DFT code for the forces and phonopy 4.13 for the interpolation, with our own scripts for the force constants and sums", "known_error": "In our tests of r²SCAN, 11 of 136 crystals with a measured structure had an imaginary mode, and in 7 crystals whose lowest mode was at 20i to 73i cm⁻¹, VASP's lay within 9 cm⁻¹ of it."}, "notes": ["The LO–TO splitting is from Born charges and ε∞ found by perturbation theory in our DFT code with PBEsol+U, on the crystal as relaxed in PBEsol+U, with a U of 3.5 eV on Fe, so the longitudinal modes and the highest frequency are less sure than the rest.", "The zone's boundary is listed only where a wave doubles the cell.", "A negative frequency is an imaginary one.", "Wavevectors q are in the reciprocal axes of the conventional cell.", "The values leave out spin–orbit coupling.", "The remaining notes are on the crystal's structure and ground state.", "In our tests on oxides, the gap in r²SCAN with a U missed measured ones by 0.5 eV on average, and was about as often too wide as too narrow.", "r²SCAN+U can choose the wrong magnetic order, or give one to a crystal that really has none."], "caution": "Some of these results are doubtful; see the notes after them.", "values": {"has_imaginary_modes": true, "most_imaginary_frequency_cm-1": -17, "most_imaginary_at": "q = (1/5, 1/5, 0)", "highest_frequency_cm-1": 767, "optical_frequencies_at_gamma_cm-1": [-17, -17, 141, 141, 142, 142, 148, 164, 177, 249, 249, 255, 263, 263, 279, 334, 337, 337, 399, 399, 407, 518, 525, 625, 627, 627, 764], "frequencies_at_zone_boundary_cm-1": {"q = (1/2, 1/2, 0)": [24, 96, 111, 116, 118, 139, 140, 150, 165, 179, 224, 242, 253, 267, 268, 273, 289, 301, 322, 334, 384, 392, 434, 461, 525, 619, 621, 621, 708, 747], "q = (1/2, 0, 1/2)": [82, 92, 104, 110, 116, 118, 161, 168, 171, 179, 211, 214, 232, 256, 263, 269, 284, 303, 347, 354, 358, 367, 439, 441, 562, 565, 596, 602, 744, 767], "q = (0, 0, 1)": [98, 98, 104, 104, 106, 128, 148, 148, 180, 208, 224, 224, 234, 260, 260, 291, 291, 298, 326, 326, 377, 377, 437, 465, 531, 617, 625, 625, 706, 746]}, "dispersion_cm-1": {"(ζ, 0, 0)": {"ζ = 0": [-17, -17, 0, 0, 0, 141, 141, 142, 148, 163, 164, 177, 249, 255, 260, 263, 279, 319, 334, 337, 399, 399, 407, 423, 518, 525, 625, 627, 728, 764], "ζ = 1/12*": [-22, 18, 26, 36, 36, 140, 140, 143, 147, 160, 163, 182, 250, 256, 261, 263, 280, 317, 333, 335, 398, 401, 407, 424, 519, 527, 625, 626, 728, 764], "ζ = 1/2*": [84, 90, 106, 116, 118, 126, 154, 169, 173, 175, 187, 213, 240, 264, 268, 276, 294, 313, 326, 329, 373, 379, 439, 442, 549, 564, 602, 620, 736, 760], "ζ = 1": [98, 98, 104, 104, 106, 128, 148, 148, 180, 208, 224, 224, 234, 260, 260, 291, 291, 298, 326, 326, 377, 377, 437, 465, 531, 617, 625, 625, 706, 746]}, "(ζ, ζ, 0)": {"ζ = 0": [-17, -17, 0, 0, 0, 141, 141, 142, 148, 163, 164, 177, 249, 255, 260, 263, 279, 319, 334, 337, 399, 399, 407, 423, 518, 525, 625, 627, 728, 764], "ζ = 1/8*": [-32, 46, 57, 70, 77, 136, 140, 140, 145, 163, 163, 194, 251, 258, 265, 266, 281, 305, 333, 335, 398, 405, 406, 428, 519, 534, 624, 626, 726, 765], "ζ = 1/4*": [-23, 82, 90, 120, 123, 127, 135, 143, 159, 163, 178, 222, 249, 262, 262, 275, 282, 286, 329, 334, 395, 403, 417, 441, 521, 563, 623, 623, 721, 762], "ζ = 1/2": [24, 96, 111, 116, 118, 139, 140, 150, 165, 179, 224, 242, 253, 267, 268, 273, 289, 301, 322, 334, 384, 392, 434, 461, 525, 619, 621, 621, 708, 747]}, "(0, 0, ζ)": {"ζ = 0": [-17, -17, 0, 0, 0, 141, 141, 142, 142, 148, 176, 177, 249, 249, 263, 263, 279, 316, 337, 337, 399, 399, 407, 432, 518, 525, 627, 627, 723, 764], "ζ = 1/2*": [70, 70, 114, 115, 115, 128, 140, 140, 156, 156, 169, 212, 255, 256, 256, 275, 275, 289, 333, 333, 392, 392, 422, 447, 528, 562, 626, 626, 715, 764], "ζ = 1": [98, 98, 104, 104, 106, 128, 148, 148, 180, 208, 224, 224, 234, 260, 260, 291, 291, 298, 326, 326, 377, 377, 437, 465, 531, 617, 625, 625, 706, 746]}}, "density_of_states": {"bin_width_cm-1": 40, "percent_of_modes": [0, 2, 14, 9, 9, 7, 11, 7, 8, 6, 3, 4, 0, 4, 3, 7, 0, 0, 5, 2], "percent_imaginary": 0.1}, "mean_frequency_cm-1": null, "zero_point_energy_meV_per_atom": null, "vibrational_entropy_J_per_K_mol_atoms": null, "isochoric_heat_capacity_J_per_K_mol_atoms": null}, "structure": {"cell": {"a": 5.582, "c": 8.003}, "sites": [["Sr", "4d", 0, 0.5, 0.25], ["Fe", "2a", 0, 0, 0], ["Sb", "2b", 0, 0, 0.5], ["O", "4e", 0, 0, 0.2524], ["O", "8h", 0.2152, 0.2891, 0]], "relaxed_in": "r²SCAN+U (U = 2.5 eV on Fe)", "starting_structure": "a calculated one from the Open Quantum Materials Database"}, "ground_state": {"method": "r²SCAN+U", "program": "our DFT code", "energy_above_hull_meV_per_atom": 0, "magnetic_order": "antiferromagnetic"}, "notes_on_the_results": {"notes": ["The force constants are from frozen waves at 4 distinct wavevectors, on a superlattice that is at least 11 Å across. One more wave was calculated, where the interpolation was imaginary.", "There are imaginary modes at 2 of the 5 wavevectors that were calculated. The lowest calculated mode is 17i cm⁻¹ at q = (1/5, 1/5, 0). It has 80% of its kinetic energy on O and 17% on Sr. O moves furthest. So the crystal would probably distort at 0 K, unless zero-point motion prevents it. Heat can make such a structure stable, which harmonic phonons can't show. The interpolation between the waves goes down to 30i cm⁻¹, which may be its own error.", "At q = (1/5, 1/5, 0) it gave 28i, and a frozen wave 17i.", "The optical frequencies at Γ are without the shift of the longitudinal modes, which takes none above the highest.", "The sums over the modes don't count as values, since they need every mode to be real. With every imaginary mode taken as a real one of the same size, the sums over the zone give a mean frequency of 315 cm⁻¹, a zero-point energy of 58.6 meV per atom, and at 298 K an entropy of 22.2 and a heat capacity of 20.1 J/(K·mol of atoms). The lowest gap in the spectrum runs from 465 to 518 cm⁻¹.", "The forces are those of its calculated antiferromagnetic order at 0 K.", "The dispersion's lines are in the reciprocal axes of the conventional cell, and run from Γ up to the wave that doubles the primitive cell. A point with * is interpolated, which is least sure for the lowest branches, and can make a real mode imaginary. At ζ = 0 the longitudinal modes have their shift for that direction. A mode with * that lies below the lowest calculated one may be the interpolation's own error. Here the interpolation may well make the lowest modes too soft."]}, "run_times": {"this_property": ["Our DFT code, r²SCAN+U single point, 57 runs (spin-polarised): from 12 s (20 atoms, 108 k-points) to 2.1 min (100 atoms, 24 k-points) on 16 vCPUs (AMD EPYC), summing to 39 min.", "Our DFT code, PBEsol+U single point, 2 runs (20 atoms, spin-polarised): 10 s (36 k-points) and 26 s (150 k-points) on 4 vCPUs (AMD EPYC).", "Our DFT code, PBEsol+U relaxation (20 atoms, 36 k-points, spin-polarised, 5 steps): 9 s on 16 vCPUs (AMD EPYC).", "Our DFT code, PBEsol+U single point with band energies, 2 runs (20 atoms, 150 k-points, spin-polarised): 10 s (bands at 19 k-points) and 16 s (bands at 55 k-points) on 16 vCPUs (AMD EPYC).", "Our DFT code, PBEsol+U DFPT permittivity and Born charges with their ground state (20 atoms, 64 k-points, further k-points of its own for the field's response, spin-polarised): 27 s on 16 vCPUs (AMD EPYC).", "phonopy, phonon spectrum and thermal properties from given force constants (10 atoms): 7 s on 4 vCPUs (AMD EPYC).", "phonopy, phonon density of states from given force constants (10 atoms): 4 s on 4 vCPUs (AMD EPYC).", "phonopy, phonon dispersion from given force constants (10 atoms): 2 s on 4 vCPUs (AMD EPYC).", "Together these used 11 vCPU-hours."]}}